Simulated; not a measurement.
{"formula": "RbMgZnF6", "space_group": "Imma", "property": "relaxed structure and formation energy", "method": {"name": "r²SCAN", "program": "dft", "known_error": "On oxides and halides in our tests, it missed measured formation enthalpies by 0.07 eV per atom and volumes by 1% on average. Its competing phases and elements may have used any of our builds. Put on one zero, their energies agreed within 0.13 meV per atom in nine of ten, but about one magnetic run in fifty ended in another state."}, "notes": ["A learned potential took the relaxation's first steps, and DFT finished it. No distortion of lower symmetry was looked for, except any that an order of spins or orbitals brings, so the crystal may be unstable against one.", "The hull is built from a list of measured and predicted phases of these elements, in the same method. Most of those were relaxed by a learned potential and then loosely by DFT, which in a few left the potential's cell as it was.", "The states at the Fermi level are averaged over about 0.1 eV.", "A label such as F1 counts that element's sites, in the structure's order.", "The formation energy is relative to bcc Rb, hcp Mg, hcp Zn and F₂ molecules.", "Our list of phases has no other structure of this formula, so none was compared.", "Without a U, r²SCAN can turn an insulating oxide or halide with moments into a metal.", "r²SCAN can give a metal moments that are too large, or that the real one lacks, and can choose the wrong order."], "values": {"formation_energy_eV_per_atom": -2.825, "energy_above_hull_meV_per_atom": 29, "cohesive_energy_eV_per_atom": 3.85, "band_gap_eV": 0.0, "states_at_fermi_level_per_eV_per_atom": 0.34, "unenhanced_sommerfeld_coefficient_mJ_per_K2_per_mol_of_atoms": 0.79, "density_g_per_cm3": 3.63, "volume_Å3_per_atom": 14.69, "magnetic_order": "ferromagnetic", "kind_of_order_is_decided_in_this_method": true, "net_moment_μB_per_formula_unit": 1.0, "dimensions_of_bonding": 3, "is_polar": false, "nearest_neighbours_Å": {"Zn–F": 1.9, "Mg–F": 1.93, "Rb–F": 2.96}, "neighbours": {"Rb": "6 F (1 at 2.96, 4 at 3.10 and 1 at 3.19 Å) [RbF₆ octahedron; 10 more F at 3.59 to 3.67 Å]", "Mg": "6 F (2 at 1.93 and 4 at 1.99 Å) [MgF₆ octahedron, angles 83 to 97°]", "Zn": "6 F (4 at 1.90 and 2 at 1.96 Å) [ZnF₆ octahedron]", "F1": "2 Mg at 1.93 Å (134° apart) and 1 Rb at 2.96 Å", "F2": "2 Zn at 1.96 Å (140° apart) and 1 Rb at 3.19 Å", "F3": "1 Zn at 1.90 Å, 1 Mg at 1.99 Å and 1 Rb at 3.10 Å"}, "shortest_distances_of_other_pairs_Å": {"Mg–Mg": 3.55, "Mg–Zn": 3.6, "Zn–Zn": 3.68}, "lowest_mixture_of_other_formulas": [{"formula": "RbZn2F6", "space_group": "Pnma", "share_of_atoms": 0.5, "formation_energy_eV_per_atom": -2.456, "structure_is_by_analogy": true}, {"formula": "RbMgF3", "space_group": "Pm-3m", "share_of_atoms": 0.278, "formation_energy_eV_per_atom": -3.541, "structure_is_from": "the Materials Project"}, {"formula": "MgF2", "space_group": "P4_2/mnm", "share_of_atoms": 0.167, "formation_energy_eV_per_atom": -3.835, "structure_is_from": "the Materials Project"}, {"formula": "F2", "space_group": "C2/c", "share_of_atoms": 0.056, "formation_energy_eV_per_atom": -0.048, "structure_is_from": "the Materials Project"}], "energy_above_that_mixture_meV_per_atom": 29}, "structure": {"cell": {"a": 7.109, "b": 7.366, "c": 10.1}, "sites": [["Rb", "4e", 0, 0.25, 0.6181], ["Mg", "4c", 0.25, 0.25, 0.25], ["Zn", "4a", 0, 0, 0], ["F", "4e", 0, 0.25, 0.3252], ["F", "4e", 0, 0.25, 0.9339], ["F", "16j", 0.1935, 0.0485, 0.1254]], "relaxed_in": "r²SCAN", "before_relaxation": {"source": "a calculated one from the Alexandria database", "space_group": "Imma", "cell": {"a": 7.231, "b": 7.489, "c": 10.334}, "sites": [["Rb", "4e", 0, 0.25, 0.6176], ["Mg", "4c", 0.25, 0.25, 0.25], ["Zn", "4a", 0, 0, 0], ["F", "4e", 0, 0.25, 0.3246], ["F", "4e", 0, 0.25, 0.9314], ["F", "16j", 0.196, 0.05, 0.1254]]}}, "notes_on_the_results": {"notes": ["Through its 6 F, Mg shares corners with 2 Mg (Mg–F–Mg 134°) and 4 Zn. Through its 6 F, Zn shares corners with 4 Mg and 2 Zn (Zn–F–Zn 140°). That count leaves out Rb."]}, "run_times": {"relaxation_and_ground_state": ["The learned potential PET-MAD, first guess at the structure, which DFT may not use (18 atoms): 17 s on 4 vCPUs (Intel Xeon).", "r²SCAN single point, 2 runs (18 atoms): 17 s (5×5×5 k-mesh, light settings) and 44 s (48 k-points, spin-polarised) on 4 vCPUs (Intel Xeon).", "r²SCAN single point, 16 runs (spin-polarised): from 6 s (18 atoms, 5×5×5 k-mesh, light settings) to 3.1 min (72 atoms, 96 k-points) on 16 vCPUs, summing to 10 min.", "r²SCAN relaxation, 2 runs (spin-polarised): 12 s (18 atoms, 144 k-points, 6 steps) and 55 s (36 atoms, 72 k-points, 7 steps) on 16 vCPUs.", "r²SCAN single point with band energies, 2 runs (18 atoms, 384 k-points, spin-polarised): 17 s (bands at 4 k-points) and 39 s (bands at 152 k-points) on 16 vCPUs (Intel Xeon).", "Together these used 3.3 vCPU-hours."]}}